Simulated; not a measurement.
{"formula": "IrCu7Zn4", "space_group": "P-1", "property": "orbital make-up of the electronic states", "method": {"name": "r²SCAN, with Löwdin's projections of the states", "program": "our DFT code", "known_error": "In our tests on 61 crystals, our DFT code and VASP agreed within 0.05 eV on a centre and 1 point on a share nine times in ten, but another choice of orbitals often changes a share by 10 to 60% of itself, and typically moves a centre by 0.1 eV, or by 0.3 for an early metal's d and 0.7 for a metal's p."}, "notes": ["Our DFT code projects the states on free atoms' orbitals, made orthogonal by Löwdin's method, and our own script averages over energy, so counts and shares are approximate.", "A shell's centre is the mean energy of the middle 80% of its filled states, over all its element's atoms, and its marks are the means around their 10% and 90% points. Its count includes its share of the bonds, so a formally empty shell has one too.", "In our tests against measurement (in arXiv:1505.05245 and arXiv:2007.11150), r²SCAN put the d states of Zn and Cd 1.6 to 3.2 eV too high.", "Energies are from the Fermi level, and states are counted down to −12 eV, or −17 for Zn 3d. A shell may have gaps between its marks, so its centre is a mean and needn't be a level. Weight in a distant band can pull a mark far out, and the centre too.", "Densities of states are of both spins, and are converged to about 5%, except beside narrow peaks and in dips. Those at the Fermi level are averaged over about 0.1 eV, so beside a steep edge they take in its tail.", "These states are calculated without spin–orbit coupling, which would split Ir 5d."], "caution": "Some of these results are doubtful; see the notes after them.", "structure": {"cell": {"a": 4.53, "b": 5.176, "c": 6.895, "alpha": 101.04, "beta": 96.08, "gamma": 107.85}, "sites": [["Ir", "1a", 0, 0, 0], ["Cu", "1c", 0, 0.5, 0], ["Cu", "2i", 0.0011, 0.1723, 0.667], ["Cu", "2i", 0.497, 0.9129, 0.1717], ["Cu", "2i", 0.4985, 0.2459, 0.5006], ["Zn", "2i", 0.0022, 0.3245, 0.3383], ["Zn", "2i", 0.4958, 0.584, 0.8316]], "relaxed_in": "r²SCAN", "starting_structure": "a calculated one from the Alexandria database"}, "values": {"filled_shells": {"Ir 5d": {"electrons_per_atom": 8.5, "centre_eV": -2.72, "lower_mark_eV": -5.4, "upper_mark_eV": -0.7}, "Cu 3d": {"electrons_per_atom": 9.8, "centre_eV": -3.19, "lower_mark_eV": -4.5, "upper_mark_eV": -2.0}, "Zn 3d": {"electrons_per_atom": 10.0, "centre_eV": -7.78, "lower_mark_eV": -8.2, "upper_mark_eV": -7.0}}, "states_at_the_fermi_level_per_eV_per_atom": 0.3, "mean_states_per_eV_per_atom_in_ranges_from_the_fermi_level": {"−1.5 to 0 eV": 0.45, "−0.3 to 0 eV": 0.29, "0 to 0.3 eV": 0.29, "0 to 1.5 eV": 0.28}, "shares_at_the_fermi_level_percent": {"Ir 5d": 20, "Cu 3d": 19, "Zn 3d": 1, "the rest": 61}, "states_at_the_fermi_level_per_eV_per_atom_of_its_element": {"Ir 5d": 0.69, "Cu 3d": 0.096, "Zn 3d": 0.008}}, "ground_state": {"method": "r²SCAN", "program": "our DFT code", "energy_above_hull_meV_per_atom": 55, "magnetic_order": "none"}, "notes_on_the_results": {"notes": ["Within 1.5 eV of the Fermi level the density of states, per eV and atom and averaged over about 0.1 eV, is highest (0.80) at the lower end of that range. Within 1.5 eV of the Fermi level it is lowest (0.25) at the upper end of that range.", "The rest of the states lies in shells that aren't named, such as most elements' outer s, or in no orbital, as between the atoms. At the Fermi level it is so large that the named shells are a poor description. Most metals' empty p shells aren't projected on, so their neighbours' counts and shares take in part of that weight."]}, "run_times": {"this_property": ["Our DFT code, r²SCAN single point with density of states (12 atoms, 432 k-points, 2,240-point k-mesh for the density of states): 66 s on 16 vCPUs (AMD EPYC)."]}}